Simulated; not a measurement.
{"formula": "C18H14N2O6", "space_group": "P-1", "property": "electric field gradients and quadrupole couplings", "method": {"name": "r²SCAN+rVV10", "program": "dft", "known_error": "In our tests on 74 crystals, 83 quadrupole couplings of various elements lay typically 10% from the measured ones, and within 25% four times in five, though small ones can be far off."}, "notes": ["The gradients are for atoms at rest. Vzz is the tensor's principal value of largest size. A coupling is the size of eQVzz/h, for the isotope's tabulated quadrupole moment Q (Stone, IAEA, INDC(NDS)-0833, 2021). A site's number counts its element's sites in the structure's order.", "Our tests had no ²H, and no ¹⁴N in a molecule. Where water or a CH₃, NH₃ or NH₄ group turns, a measured coupling is an average, and can be far smaller."], "caution": "Some of these results are doubtful; see the notes after them.", "values": {"sites": {"C1": {"Vzz_1e21_V_per_m2": 3.25, "asymmetry": 0.16}, "C2": {"Vzz_1e21_V_per_m2": 3.44, "asymmetry": 0.34}, "C3": {"Vzz_1e21_V_per_m2": 1.86, "asymmetry": 0.26}, "C4": {"Vzz_1e21_V_per_m2": -3.68, "asymmetry": 0.19}, "C5": {"Vzz_1e21_V_per_m2": 2.46, "asymmetry": 0.68}, "C6": {"Vzz_1e21_V_per_m2": -2.37, "asymmetry": 0.89}, "C7": {"Vzz_1e21_V_per_m2": 3.21, "asymmetry": 0.28}, "C8": {"Vzz_1e21_V_per_m2": 3.32, "asymmetry": 0.17}, "C9": {"Vzz_1e21_V_per_m2": 4.85, "asymmetry": 0.08}, "C10": {"Vzz_1e21_V_per_m2": -3.15, "asymmetry": 0.07}, "C11": {"Vzz_1e21_V_per_m2": 1.3, "asymmetry": 0.79}, "C12": {"Vzz_1e21_V_per_m2": -2.95, "asymmetry": 0.74}, "C13": {"Vzz_1e21_V_per_m2": 2.71, "asymmetry": 0.07}, "C14": {"Vzz_1e21_V_per_m2": -2.91, "asymmetry": 0.32}, "C15": {"Vzz_1e21_V_per_m2": 4.9, "asymmetry": 0.17}, "C16": {"Vzz_1e21_V_per_m2": -3.8, "asymmetry": 0.33}, "C17": {"Vzz_1e21_V_per_m2": 3.33, "asymmetry": 0.28}, "C18": {"Vzz_1e21_V_per_m2": 2.12, "asymmetry": 0.17}, "H1": {"Vzz_1e21_V_per_m2": 2.91, "asymmetry": 0.04, "isotope": "2H", "quadrupole_coupling_size_MHz": 0.201, "highest_NQR_line_MHz": 0.153}, "H2": {"Vzz_1e21_V_per_m2": 2.83, "asymmetry": 0.08, "isotope": "2H", "quadrupole_coupling_size_MHz": 0.196, "highest_NQR_line_MHz": 0.151}, "H3": {"Vzz_1e21_V_per_m2": 2.71, "asymmetry": 0.07, "isotope": "2H", "quadrupole_coupling_size_MHz": 0.187, "highest_NQR_line_MHz": 0.143}, "H4": {"Vzz_1e21_V_per_m2": 2.75, "asymmetry": 0.09, "isotope": "2H", "quadrupole_coupling_size_MHz": 0.19, "highest_NQR_line_MHz": 0.147}, "H5": {"Vzz_1e21_V_per_m2": 2.75, "asymmetry": 0.09, "isotope": "2H", "quadrupole_coupling_size_MHz": 0.19, "highest_NQR_line_MHz": 0.147}, "H6": {"Vzz_1e21_V_per_m2": 2.74, "asymmetry": 0.09, "isotope": "2H", "quadrupole_coupling_size_MHz": 0.189, "highest_NQR_line_MHz": 0.146}, "H7": {"Vzz_1e21_V_per_m2": 2.93, "asymmetry": 0.07, "isotope": "2H", "quadrupole_coupling_size_MHz": 0.202, "highest_NQR_line_MHz": 0.156}, "H8": {"Vzz_1e21_V_per_m2": 2.68, "asymmetry": 0.09, "isotope": "2H", "quadrupole_coupling_size_MHz": 0.185, "highest_NQR_line_MHz": 0.143}, "H9": {"Vzz_1e21_V_per_m2": 2.67, "asymmetry": 0.09, "isotope": "2H", "quadrupole_coupling_size_MHz": 0.185, "highest_NQR_line_MHz": 0.143}, "H10": {"Vzz_1e21_V_per_m2": 2.69, "asymmetry": 0.09, "isotope": "2H", "quadrupole_coupling_size_MHz": 0.186, "highest_NQR_line_MHz": 0.144}, "H11": {"Vzz_1e21_V_per_m2": 2.63, "asymmetry": 0.1, "isotope": "2H", "quadrupole_coupling_size_MHz": 0.182, "highest_NQR_line_MHz": 0.141}, "H12": {"Vzz_1e21_V_per_m2": 2.9, "asymmetry": 0.07, "isotope": "2H", "quadrupole_coupling_size_MHz": 0.2, "highest_NQR_line_MHz": 0.154}, "H13": {"Vzz_1e21_V_per_m2": 2.9, "asymmetry": 0.08, "isotope": "2H", "quadrupole_coupling_size_MHz": 0.2, "highest_NQR_line_MHz": 0.154}, "H14": {"Vzz_1e21_V_per_m2": 2.77, "asymmetry": 0.05, "isotope": "2H", "quadrupole_coupling_size_MHz": 0.192, "highest_NQR_line_MHz": 0.146}, "O1": {"Vzz_1e21_V_per_m2": 17.1, "asymmetry": 0.57, "isotope": "17O", "quadrupole_coupling_size_MHz": 10.6, "highest_NQR_line_MHz": 3.0}, "O2": {"Vzz_1e21_V_per_m2": 14.5, "asymmetry": 0.11, "isotope": "17O", "quadrupole_coupling_size_MHz": 8.95, "highest_NQR_line_MHz": 2.68}, "O3": {"Vzz_1e21_V_per_m2": -22.0, "asymmetry": 0.7, "isotope": "17O", "quadrupole_coupling_size_MHz": 13.6, "highest_NQR_line_MHz": 3.79}, "O4": {"Vzz_1e21_V_per_m2": -22.0, "asymmetry": 0.71, "isotope": "17O", "quadrupole_coupling_size_MHz": 13.6, "highest_NQR_line_MHz": 3.79}, "O5": {"Vzz_1e21_V_per_m2": -13.9, "asymmetry": 0.13, "isotope": "17O", "quadrupole_coupling_size_MHz": 8.61, "highest_NQR_line_MHz": 2.57}, "O6": {"Vzz_1e21_V_per_m2": 17.4, "asymmetry": 0.68, "isotope": "17O", "quadrupole_coupling_size_MHz": 10.7, "highest_NQR_line_MHz": 3.0}, "N1": {"Vzz_1e21_V_per_m2": -8.17, "asymmetry": 0.01, "Vzz_axis": "at 57° to its shortest bond (to C)", "isotope": "14N", "quadrupole_coupling_size_MHz": 4.04, "highest_NQR_line_MHz": 3.04}, "N2": {"Vzz_1e21_V_per_m2": -2.42, "asymmetry": 0.2, "Vzz_axis": "at 62° to its shortest bond (to O)", "isotope": "14N", "quadrupole_coupling_size_MHz": 1.2, "highest_NQR_line_MHz": 0.956}}}, "structure": {"cell": {"a": 6.587, "b": 7.043, "c": 16.728, "alpha": 93.45, "beta": 97.96, "gamma": 102.07}, "sites": [["C", "2i", 0.0007, 0.0881, 0.3316], ["C", "2i", 0.0038, 0.213, 0.4706], ["C", "2i", 0.014, 0.4654, 0.1918], ["C", "2i", 0.0439, 0.6624, 0.3951], ["C", "2i", 0.0809, 0.3208, 0.5419], ["C", "2i", 0.095, 0.5674, 0.2679], ["C", "2i", 0.0946, 0.0656, 0.264], ["C", "2i", 0.1177, 0.1895, 0.4041], ["C", "2i", 0.1277, 0.7501, 0.9582], ["C", "2i", 0.1411, 0.4652, 0.1324], ["C", "2i", 0.3075, 0.6664, 0.2834], ["C", "2i", 0.3089, 0.1425, 0.269], ["C", "2i", 0.3347, 0.2634, 0.4073], ["C", "2i", 0.354, 0.5726, 0.1476], ["C", "2i", 0.3545, 0.2796, 0.9122], ["C", "2i", 0.392, 0.7649, 0.3626], ["C", "2i", 0.4312, 0.2407, 0.3401], ["C", "2i", 0.4356, 0.6691, 0.2231], ["H", "2i", 0.0059, 0.9893, 0.2079], ["H", "2i", 0.1478, 0.6142, 0.8185], ["H", "2i", 0.1601, 0.8634, 0.5398], ["H", "2i", 0.1655, 0.9718, 0.6704], ["H", "2i", 0.1438, 0.8182, 0.0195], ["H", "2i", 0.1455, 0.861, 0.9153], ["H", "2i", 0.2429, 0.399, 0.5571], ["H", "2i", 0.2462, 0.6632, 0.9551], ["H", "2i", 0.2275, 0.3042, 0.8672], ["H", "2i", 0.3098, 0.2887, 0.9722], ["H", "2i", 0.3897, 0.1379, 0.8972], ["H", "2i", 0.4291, 0.3352, 0.4635], ["H", "2i", 0.4018, 0.2532, 0.7627], ["H", "2i", 0.4023, 0.7022, 0.6589], ["O", "2i", 0.0794, 0.3707, 0.0585], ["O", "2i", 0.2509, 0.7525, 0.4172], ["O", "2i", 0.294, 0.0543, 0.1331], ["O", "2i", 0.3993, 0.8507, 0.7931], ["O", "2i", 0.4301, 0.1454, 0.6133], ["O", "2i", 0.4602, 0.5698, 0.0845], ["N", "2i", 0.0361, 0.4302, 0.6749], ["N", "2i", 0.4073, 0.1145, 0.1983]], "relaxed_in": "r²SCAN+rVV10", "starting_structure": "a measured one from the Crystallography Open Database"}, "ground_state": {"method": "r²SCAN+rVV10", "program": "dft", "energy_above_hull_meV_per_atom": 337, "magnetic_order": "none"}, "notes_on_the_results": {"notes": ["By Löwdin's projections, N1's p orbital along the axis of Vzz holds 1.60 electrons, and the two across it 1.17 each on average; N2's p orbital along the axis of Vzz holds 1.13 electrons, and the two across it 1.06 each on average. These counts move charge from anions to cations, so they compare only between sites with like neighbours, and to about 0.03 electron. In our tests such counts followed large changes of a gradient, but not always those of about 10%.", "Where the asymmetry is near 1, Vzz's sign and axis say little.", "The remaining notes are on the crystal's structure and ground state.", "Its volume ends 6% smaller than in the measured structure from which it began. The calculation leaves out thermal and zero-point expansion.", "In our tests on crystals of molecules, so narrow a gap in r²SCAN+rVV10 was typically 25 to 40% narrower than HSE06's, which may itself be too narrow."]}, "run_times": {"this_property": ["r²SCAN+rVV10 single point with electric field gradients (80 atoms, 60 k-points): 40 s on 16 vCPUs (Intel Xeon).", "r²SCAN+rVV10 single point (80 atoms, 60 k-points): 87 s on 16 vCPUs (Intel Xeon).", "Together these used 34 vCPU-minutes."]}}